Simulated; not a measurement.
{"material": "amorphous Lu₂O₃ on 4H-SiC", "family": "amorphous insulators on GaN and silicon carbide", "design": {"channel": "4H-SiC", "host": "Lu", "guest": null, "share": 0.1, "nitrogen": 0}, "what": "one periodic stack of partly crystallised Lu₂O₃ and 4H-SiC(0001), with two interfaces", "formula": "Lu38C120H24O69Si120", "method": "Quenched from the melt with the learned potential PET-MAD, and partly relaxed in r²SCAN with the channel's inner planes held. The barriers use this stack's line-up, HSE06 edges for the channel, and dielectric-dependent PBE0 edges for the vibrating glass. The channel is two mirrored halves, whose backs are capped with hydrogen and face each other across a gap.", "check_against_measurements": {"summary": "Barriers for holes were compared with 18 photoemission values from three groups, mostly of simple oxides on GaN. A change of insulator within one group's values was 0.63 eV off, against 1.03 eV for predicting no change, but among the metal oxides alone it was hardly better than predicting no change. Barriers for electrons failed the same check (1.6 eV off, no better than no change), and oxynitrides, the interface's own dipole and the other properties are unchecked.", "properties": {"barrier for holes": {"bar": "missed, with an error in a change of 0.63 eV, where 0.5 was allowed and predicting no change gives 1.03", "least_change_taken_as_resolved": "0.65 eV"}}, "failed": {"barrier for electrons": "an error in a change of 1.63 eV, against a bar of 0.50 and 1.60 for predicting no change"}}, "known_limit": "Against 12 measured cases on GaN and SiC, ten of this method's conduction edges were within about 0.8 eV, as often high as low. MgO's was about 3 eV too low, and that of an oxide of Al and Ti 1.5 eV too high. So a change in the barrier for electrons between insulators was no better than predicting none.", "caveats": ["By our own rule, a cell is partly crystallised if its cations' strongest Bragg peak is over half a perfect crystal's. Glassy ones have 0.15 to 0.4 of it, and some lie between.", "The hybrid's gaps of these glasses can miss those of real films by about 2 eV either way. Silica's is 9.9 eV against a measured 8.9 (Afanas'ev and Stesmans, 2000), and MgO's barriers on GaN are 2.3 eV for holes and 0.1 for electrons, against a measured 1.2 and 2.8 (Supardan and colleagues, 2019)."], "caution": "Some of these results are doubtful; see the notes after them.", "quench_ps": 13.8, "partly_crystallised": true, "strongest_bragg_peak_of_the_cations": 0.669, "barriers_ev": {"electrons": -0.181, "holes": 2.539}, "r2scan_gap_at_one_k_point_ev": 2.114, "largest_force_left_ev_angstrom": 0.242, "structure_from_learned_potential": {"lattice_angstrom": [[9.228, 5.328, 0.0], [-9.228, 5.328, 0.0], [0.0, 0.0, 44.82]], "sites_fractional": [["Si", 0.9968, 0.5021, 0.6108], ["Si", 0.1636, 0.8379, 0.6107], ["Si", 0.991, 0.0071, 0.6122], ["Si", 0.157, 0.3329, 0.6129], ["Si", 0.3319, 0.6696, 0.612], ["Si", 0.322, 0.1652, 0.6114], ["Si", 0.4932, 0.4992, 0.6122], ["Si", 0.6597, 0.8377, 0.6122], ["Si", 0.4938, 0.0069, 0.6098], ["Si", 0.6603, 0.3348, 0.6102], ["Si", 0.8309, 0.6707, 0.6116], ["Si", 0.8241, 0.1702, 0.6112], ["C", 0.165, 0.6696, 0.5978], ["C", 0.3265, 0.0025, 0.5962], ["C", 0.1584, 0.1689, 0.5976], ["C", 0.3276, 0.5003, 0.5986], ["C", 0.495, 0.8364, 0.5975], ["C", 0.4925, 0.3338, 0.5976], ["C", 0.6616, 0.6685, 0.5988], ["C", 0.8254, 0.0021, 0.5975], ["C", 0.6614, 0.1707, 0.596], ["C", 0.83, 0.5034, 0.5975], ["C", 0.9956, 0.8388, 0.5981], ["C", 0.9948, 0.335, 0.5974], ["Si", 0.1669, 0.6672, 0.5554], ["Si", 0.3321, 0.0005, 0.5548], ["Si", 0.165, 0.167, 0.5555], ["Si", 0.3322, 0.4997, 0.5558], ["Si", 0.4992, 0.8336, 0.5553], ["Si", 0.4985, 0.3333, 0.5554], ["Si", 0.6657, 0.6669, 0.5558], ["Si", 0.832, 0.0002, 0.5554], ["Si", 0.6661, 0.1674, 0.5547], ["Si", 0.8329, 0.5006, 0.5552], ["Si", 0.9993, 0.8347, 0.5555], ["Si", 0.9994, 0.3334, 0.5554], ["C", 0.1667, 0.5, 0.5413], ["C", 0.3333, 0.8333, 0.5413], ["C", 0.1667, 1.0, 0.5413], ["C", 0.3333, 0.3333, 0.5413], ["C", 0.5, 0.6667, 0.5413], ["C", 0.5, 0.1667, 0.5413], ["C", 0.6667, 0.5, 0.5413], ["C", 0.8333, 0.8333, 0.5413], ["C", 0.6667, 1.0, 0.5413], ["C", 0.8333, 0.3333, 0.5413], ["C", 0.0, 0.6667, 0.5413], ["C", 0.0, 0.1667, 0.5413], ["Si", 0.1667, 0.5, 0.4991], ["Si", 0.3333, 0.8333, 0.4991], ["Si", 0.1667, 1.0, 0.4991], ["Si", 0.3333, 0.3333, 0.4991], ["Si", 0.5, 0.6667, 0.4991], ["Si", 0.5, 0.1667, 0.4991], ["Si", 0.6667, 0.5, 0.4991], ["Si", 0.8333, 0.8333, 0.4991], ["Si", 0.6667, 1.0, 0.4991], ["Si", 0.8333, 0.3333, 0.4991], ["Si", 0.0, 0.6667, 0.4991], ["Si", 0.0, 0.1667, 0.4991], ["C", 0.1667, 0.6667, 0.485], ["C", 0.3333, 0.0, 0.485], ["C", 0.1667, 0.1667, 0.485], ["C", 0.3333, 0.5, 0.485], ["C", 0.5, 0.8333, 0.485], ["C", 0.5, 0.3333, 0.485], ["C", 0.6667, 0.6667, 0.485], ["C", 0.8333, 0.0, 0.485], ["C", 0.6667, 0.1667, 0.485], ["C", 0.8333, 0.5, 0.485], ["C", 0.0, 0.8333, 0.485], ["C", 0.0, 0.3333, 0.485], ["Si", 0.1667, 0.6667, 0.4429], ["Si", 0.3333, 0.0, 0.4429], ["Si", 0.1667, 0.1667, 0.4429], ["Si", 0.3333, 0.5, 0.4429], ["Si", 0.5, 0.8333, 0.4429], ["Si", 0.5, 0.3333, 0.4429], ["Si", 0.6667, 0.6667, 0.4429], ["Si", 0.8333, 0.0, 0.4429], ["Si", 0.6667, 0.1667, 0.4429], ["Si", 0.8333, 0.5, 0.4429], ["Si", 0.0, 0.8333, 0.4429], ["Si", 0.0, 0.3333, 0.4429], ["C", 1.0, 0.5, 0.429], ["C", 0.1667, 0.8333, 0.429], ["C", 0.0, 0.0, 0.429], ["C", 0.1667, 0.3333, 0.429], ["C", 0.3333, 0.6667, 0.429], ["C", 0.3333, 0.1667, 0.429], ["C", 0.5, 0.5, 0.429], ["C", 0.6667, 0.8333, 0.429], ["C", 0.5, 1.0, 0.429], ["C", 0.6667, 0.3333, 0.429], ["C", 0.8333, 0.6667, 0.429], ["C", 0.8333, 0.1667, 0.429], ["Si", 1.0, 0.5, 0.3867], ["Si", 0.1667, 0.8333, 0.3867], ["Si", 0.0, 0.0, 0.3867], ["Si", 0.1667, 0.3333, 0.3867], ["Si", 0.3333, 0.6667, 0.3867], ["Si", 0.3333, 0.1667, 0.3867], ["Si", 0.5, 0.5, 0.3867], ["Si", 0.6667, 0.8333, 0.3867], ["Si", 0.5, 1.0, 0.3867], ["Si", 0.6667, 0.3333, 0.3867], ["Si", 0.8333, 0.6667, 0.3867], ["Si", 0.8333, 0.1667, 0.3867], ["C", 0.1667, 0.6667, 0.3726], ["C", 0.3333, 0.0, 0.3726], ["C", 0.1667, 0.1667, 0.3726], ["C", 0.3333, 0.5, 0.3726], ["C", 0.5, 0.8333, 0.3726], ["C", 0.5, 0.3333, 0.3726], ["C", 0.6667, 0.6667, 0.3726], ["C", 0.8333, 0.0, 0.3726], ["C", 0.6667, 0.1667, 0.3726], ["C", 0.8333, 0.5, 0.3726], ["C", 0.0, 0.8333, 0.3726], ["C", 0.0, 0.3333, 0.3726], ["H", 0.1667, 0.6667, 0.3488], ["H", 0.3333, 0.0, 0.3488], ["H", 0.1667, 0.1667, 0.3488], ["H", 0.3333, 0.5, 0.3488], ["H", 0.5, 0.8333, 0.3488], ["H", 0.5, 0.3333, 0.3488], ["H", 0.6667, 0.6667, 0.3488], ["H", 0.8333, 0.0, 0.3488], ["H", 0.6667, 0.1667, 0.3488], ["H", 0.8333, 0.5, 0.3488], ["H", 0.0, 0.8333, 0.3488], ["H", 0.0, 0.3333, 0.3488], ["Si", 0.007, 0.5005, 0.9998], ["Si", 0.1643, 0.829, 0.9997], ["Si", 0.0058, 0.0033, 0.9997], ["Si", 0.18, 0.3344, 0.0018], ["Si", 0.3348, 0.6652, 0.0002], ["Si", 0.3372, 0.1623, 1.0], ["Si", 0.5043, 0.5012, 0.9997], ["Si", 0.6681, 0.8315, 0.0006], ["Si", 0.5052, 0.9994, 1.0], ["Si", 0.6692, 0.3311, 0.9978], ["Si", 0.836, 0.6715, 0.9986], ["Si", 0.8409, 0.1665, 0.9997], ["C", 0.1685, 0.6658, 0.0144], ["C", 0.3358, 0.9958, 0.0137], ["C", 0.1722, 0.1652, 0.0147], ["C", 0.3397, 0.5024, 0.0151], ["C", 0.5024, 0.833, 0.0141], ["C", 0.504, 0.3323, 0.0132], ["C", 0.6701, 0.6667, 0.0141], ["C", 0.8362, 0.9995, 0.0139], ["C", 0.6723, 0.1674, 0.0131], ["C", 0.8364, 0.5011, 0.0118], ["C", 0.001, 0.8341, 0.0139], ["C", 0.0073, 0.3333, 0.0135], ["Si", 0.1668, 0.6665, 0.0562], ["Si", 0.3336, 0.9991, 0.0559], ["Si", 0.1676, 0.1661, 0.0565], ["Si", 0.3346, 0.5006, 0.0566], ["Si", 0.5002, 0.8333, 0.0562], ["Si", 0.5009, 0.3332, 0.0556], ["Si", 0.6674, 0.6666, 0.0561], ["Si", 0.8337, 0.9999, 0.0561], ["Si", 0.6675, 0.167, 0.0558], ["Si", 0.8335, 0.5004, 0.0553], ["Si", 0.9998, 0.8333, 0.056], ["Si", 0.0012, 0.3334, 0.056], ["C", 0.1667, 0.5, 0.0701], ["C", 0.3333, 0.8333, 0.0701], ["C", 0.1667, 1.0, 0.0701], ["C", 0.3333, 0.3333, 0.0701], ["C", 0.5, 0.6667, 0.0701], ["C", 0.5, 0.1667, 0.0701], ["C", 0.6667, 0.5, 0.0701], ["C", 0.8333, 0.8333, 0.0701], ["C", 0.6667, 1.0, 0.0701], ["C", 0.8333, 0.3333, 0.0701], ["C", 0.0, 0.6667, 0.0701], ["C", 0.0, 0.1667, 0.0701], ["Si", 0.1667, 0.5, 0.1124], ["Si", 0.3333, 0.8333, 0.1124], ["Si", 0.1667, 1.0, 0.1124], ["Si", 0.3333, 0.3333, 0.1124], ["Si", 0.5, 0.6667, 0.1124], ["Si", 0.5, 0.1667, 0.1124], ["Si", 0.6667, 0.5, 0.1124], ["Si", 0.8333, 0.8333, 0.1124], ["Si", 0.6667, 1.0, 0.1124], ["Si", 0.8333, 0.3333, 0.1124], ["Si", 0.0, 0.6667, 0.1124], ["Si", 0.0, 0.1667, 0.1124], ["C", 0.1667, 0.6667, 0.1264], ["C", 0.3333, 0.0, 0.1264], ["C", 0.1667, 0.1667, 0.1264], ["C", 0.3333, 0.5, 0.1264], ["C", 0.5, 0.8333, 0.1264], ["C", 0.5, 0.3333, 0.1264], ["C", 0.6667, 0.6667, 0.1264], ["C", 0.8333, 0.0, 0.1264], ["C", 0.6667, 0.1667, 0.1264], ["C", 0.8333, 0.5, 0.1264], ["C", 0.0, 0.8333, 0.1264], ["C", 0.0, 0.3333, 0.1264], ["Si", 0.1667, 0.6667, 0.1685], ["Si", 0.3333, 0.0, 0.1685], ["Si", 0.1667, 0.1667, 0.1685], ["Si", 0.3333, 0.5, 0.1685], ["Si", 0.5, 0.8333, 0.1685], ["Si", 0.5, 0.3333, 0.1685], ["Si", 0.6667, 0.6667, 0.1685], ["Si", 0.8333, 0.0, 0.1685], ["Si", 0.6667, 0.1667, 0.1685], ["Si", 0.8333, 0.5, 0.1685], ["Si", 0.0, 0.8333, 0.1685], ["Si", 0.0, 0.3333, 0.1685], ["C", 1.0, 0.5, 0.1825], ["C", 0.1667, 0.8333, 0.1825], ["C", 0.0, 0.0, 0.1825], ["C", 0.1667, 0.3333, 0.1825], ["C", 0.3333, 0.6667, 0.1825], ["C", 0.3333, 0.1667, 0.1825], ["C", 0.5, 0.5, 0.1825], ["C", 0.6667, 0.8333, 0.1825], ["C", 0.5, 1.0, 0.1825], ["C", 0.6667, 0.3333, 0.1825], ["C", 0.8333, 0.6667, 0.1825], ["C", 0.8333, 0.1667, 0.1825], ["Si", 1.0, 0.5, 0.2247], ["Si", 0.1667, 0.8333, 0.2247], ["Si", 0.0, 0.0, 0.2247], ["Si", 0.1667, 0.3333, 0.2247], ["Si", 0.3333, 0.6667, 0.2247], ["Si", 0.3333, 0.1667, 0.2247], ["Si", 0.5, 0.5, 0.2247], ["Si", 0.6667, 0.8333, 0.2247], ["Si", 0.5, 1.0, 0.2247], ["Si", 0.6667, 0.3333, 0.2247], ["Si", 0.8333, 0.6667, 0.2247], ["Si", 0.8333, 0.1667, 0.2247], ["C", 0.1667, 0.6667, 0.2388], ["C", 0.3333, 0.0, 0.2388], ["C", 0.1667, 0.1667, 0.2388], ["C", 0.3333, 0.5, 0.2388], ["C", 0.5, 0.8333, 0.2388], ["C", 0.5, 0.3333, 0.2388], ["C", 0.6667, 0.6667, 0.2388], ["C", 0.8333, 0.0, 0.2388], ["C", 0.6667, 0.1667, 0.2388], ["C", 0.8333, 0.5, 0.2388], ["C", 0.0, 0.8333, 0.2388], ["C", 0.0, 0.3333, 0.2388], ["H", 0.1667, 0.6667, 0.2627], ["H", 0.3333, 0.0, 0.2627], ["H", 0.1667, 0.1667, 0.2627], ["H", 0.3333, 0.5, 0.2627], ["H", 0.5, 0.8333, 0.2627], ["H", 0.5, 0.3333, 0.2627], ["H", 0.6667, 0.6667, 0.2627], ["H", 0.8333, 0.0, 0.2627], ["H", 0.6667, 0.1667, 0.2627], ["H", 0.8333, 0.5, 0.2627], ["H", 0.0, 0.8333, 0.2627], ["H", 0.0, 0.3333, 0.2627], ["O", 0.5021, 0.9479, 0.7553], ["O", 0.1512, 0.8208, 0.9637], ["O", 0.1865, 0.8763, 0.8653], ["O", 0.7047, 0.9428, 0.9116], ["Lu", 0.4737, 0.2679, 0.677], ["Lu", 0.3236, 0.9473, 0.9371], ["O", 0.8356, 0.6811, 0.9611], ["Lu", 0.6573, 0.1687, 0.7346], ["Lu", 0.7256, 0.7212, 0.8064], ["O", 0.8369, 0.8367, 0.7064], ["O", 0.8723, 0.3349, 0.9166], ["Lu", 0.6707, 0.6797, 0.6767], ["O", 0.468, 0.5281, 0.9061], ["O", 0.835, 0.3165, 0.7053], ["O", 0.898, 0.5361, 0.7622], ["O", 0.814, 0.1739, 0.6469], ["O", 0.6003, 0.4814, 0.8146], ["O", 0.3445, 0.2308, 0.85], ["Lu", 0.9381, 0.7459, 0.8637], ["O", 0.6559, 0.3398, 0.6467], ["Lu", 0.3148, 0.9828, 0.7379], ["O", 0.5029, 0.504, 0.9637], ["O", 0.5725, 0.3062, 0.759], ["Lu", 0.9966, 0.4015, 0.7396], ["O", 0.3301, 0.8267, 0.7046], ["O", 0.9265, 0.7238, 0.8153], ["O", 0.3375, 0.67, 0.6496], ["O", 0.1042, 0.5117, 0.875], ["O", 0.7108, 0.7334, 0.8551], ["Lu", 0.0447, 0.3338, 0.9381], ["O", 0.7476, 0.9592, 0.8103], ["Lu", 0.4603, 0.087, 0.8617], ["O", 0.1656, 0.5289, 0.7709], ["O", 0.833, 0.5528, 0.8892], ["Lu", 0.534, 0.5143, 0.8628], ["O", 0.9997, 0.5089, 0.6473], ["O", 0.8163, 0.2443, 0.7707], ["O", 0.7057, 0.0154, 0.7084], ["O", 0.3548, 0.1161, 0.906], ["O", 0.5126, 0.6818, 0.7122], ["Lu", 0.5227, 0.9148, 0.6784], ["Lu", 0.5471, 0.4791, 0.7415], ["Lu", 0.5145, 0.9126, 0.8035], ["O", 0.9088, 0.1868, 0.8581], ["O", 0.6762, 0.3268, 0.9606], ["Lu", 0.9106, 0.2065, 0.8101], ["O", 0.9069, 0.4142, 0.8225], ["O", 0.3564, 0.3874, 0.7699], ["O", 0.1406, 0.9956, 0.7162], ["O", 0.5055, 0.7168, 0.7782], ["O", 0.1607, 0.838, 0.6473], ["O", 0.1643, 0.2591, 0.9046], ["Lu", 0.4007, 0.2469, 0.8015], ["O", 0.8352, 0.6767, 0.6487], ["O", 0.2032, 0.3354, 0.9655], ["Lu", 0.734, 0.9552, 0.8644], ["O", 0.1855, 0.5333, 0.7086], ["Lu", 0.1598, 0.3586, 0.8621], ["Lu", 0.908, 0.1416, 0.6835], ["O", 0.3068, 0.158, 0.6472], ["Lu", 0.6862, 0.1297, 0.9295], ["Lu", 0.4871, 0.7137, 0.9319], ["O", 0.4882, 0.4972, 0.6497], ["Lu", 0.7351, 0.3847, 0.7934], ["Lu", 0.1669, 0.6769, 0.6757], ["Lu", 0.0748, 0.6468, 0.797], ["Lu", 0.3058, 0.4703, 0.6793], ["O", 0.5164, 0.9149, 0.8524], ["O", 0.536, 0.1506, 0.8156], ["Lu", 0.0319, 0.89, 0.6765], ["O", 0.366, 0.5452, 0.8479], ["O", 0.3775, 0.8152, 0.9087], ["Lu", 0.6768, 0.8455, 0.7396], ["O", 0.988, 0.6751, 0.6985], ["O", 0.4898, 0.0214, 0.6453], ["O", 0.0121, 0.4959, 0.9629], ["O", 0.3332, 0.6621, 0.9643], ["O", 0.5133, 0.0041, 0.9627], ["O", 0.648, 0.8369, 0.6492], ["O", 0.0063, 0.012, 0.9635], ["Lu", 0.8452, 0.5071, 0.9375], ["O", 0.2589, 0.0892, 0.7718], ["Lu", 0.2013, 0.2044, 0.7402], ["Lu", 0.3637, 0.328, 0.9353], ["Lu", 0.8611, 0.3716, 0.8707], ["Lu", 0.85, 0.875, 0.9353], ["Lu", 0.317, 0.5232, 0.8003], ["O", 0.0275, 0.2245, 0.7253], ["Lu", 0.1774, 0.0791, 0.8816], ["O", 0.7386, 0.6941, 0.7587], ["O", 0.8551, 0.1708, 0.9627], ["O", 0.1351, 0.3099, 0.815], ["Lu", 0.289, 0.7292, 0.8654], ["O", 0.3613, 0.3429, 0.7083], ["O", 0.6499, 0.1907, 0.8842], ["Lu", 0.8246, 0.4696, 0.6772], ["O", 0.9784, 0.017, 0.6491], ["O", 0.6652, 0.8243, 0.964], ["O", 0.1466, 0.3305, 0.6497], ["O", 0.6559, 0.4904, 0.6998], ["Lu", 0.9489, 0.7383, 0.7401], ["O", 0.1634, 0.7768, 0.7569], ["O", 0.9542, 0.9169, 0.8909], ["Lu", 0.3265, 0.6988, 0.7419], ["O", 0.3401, 0.1534, 0.9637], ["O", 0.2904, 0.7312, 0.8153], ["O", 0.4848, 0.1189, 0.7053]]}, "structure_after_r2scan": {"lattice_angstrom": [[9.228, 5.328, 0.0], [-9.228, 5.328, 0.0], [0.0, 0.0, 44.82]], "sites_fractional": [["Si", 0.999, 0.4985, 0.6106], ["Si", 0.1665, 0.8336, 0.6109], ["Si", 0.9936, 0.0024, 0.6123], ["Si", 0.1566, 0.3278, 0.6126], ["Si", 0.3344, 0.6646, 0.6118], ["Si", 0.3238, 0.1632, 0.6114], ["Si", 0.4953, 0.4953, 0.6117], ["Si", 0.6622, 0.8333, 0.6125], ["Si", 0.4948, 0.0053, 0.6103], ["Si", 0.6635, 0.3321, 0.6098], ["Si", 0.8338, 0.6668, 0.6116], ["Si", 0.8239, 0.1647, 0.6114], ["C", 0.1672, 0.6661, 0.5977], ["C", 0.3277, 0.9998, 0.5965], ["C", 0.1597, 0.1654, 0.5975], ["C", 0.3284, 0.4955, 0.5984], ["C", 0.4973, 0.8347, 0.5982], ["C", 0.4949, 0.3307, 0.5974], ["C", 0.6638, 0.6653, 0.5988], ["C", 0.8277, 0.9985, 0.5978], ["C", 0.6626, 0.167, 0.596], ["C", 0.8324, 0.5007, 0.5973], ["C", 0.9983, 0.8354, 0.5984], ["C", 0.9945, 0.3305, 0.5975], ["Si", 0.1673, 0.6667, 0.5554], ["Si", 0.3322, 0.0, 0.5549], ["Si", 0.1651, 0.1664, 0.5555], ["Si", 0.3321, 0.4986, 0.5557], ["Si", 0.4997, 0.8336, 0.5556], ["Si", 0.4987, 0.3326, 0.5553], ["Si", 0.6662, 0.6664, 0.5558], ["Si", 0.8323, 0.9996, 0.5556], ["Si", 0.6662, 0.1667, 0.5547], ["Si", 0.8333, 0.5002, 0.5552], ["Si", 0.9998, 0.8342, 0.5557], ["Si", 0.9991, 0.3324, 0.5554], ["C", 0.1667, 0.5, 0.5413], ["C", 0.3333, 0.8333, 0.5413], ["C", 0.1667, 1.0, 0.5413], ["C", 0.3333, 0.3333, 0.5413], ["C", 0.5, 0.6667, 0.5413], ["C", 0.5, 0.1667, 0.5413], ["C", 0.6667, 0.5, 0.5413], ["C", 0.8333, 0.8333, 0.5413], ["C", 0.6667, 1.0, 0.5413], ["C", 0.8333, 0.3333, 0.5413], ["C", 0.0, 0.6667, 0.5413], ["C", 0.0, 0.1667, 0.5413], ["Si", 0.1667, 0.5, 0.4991], ["Si", 0.3333, 0.8333, 0.4991], ["Si", 0.1667, 1.0, 0.4991], ["Si", 0.3333, 0.3333, 0.4991], ["Si", 0.5, 0.6667, 0.4991], ["Si", 0.5, 0.1667, 0.4991], ["Si", 0.6667, 0.5, 0.4991], ["Si", 0.8333, 0.8333, 0.4991], ["Si", 0.6667, 1.0, 0.4991], ["Si", 0.8333, 0.3333, 0.4991], ["Si", 0.0, 0.6667, 0.4991], ["Si", 0.0, 0.1667, 0.4991], ["C", 0.1667, 0.6667, 0.485], ["C", 0.3333, 0.0, 0.485], ["C", 0.1667, 0.1667, 0.485], ["C", 0.3333, 0.5, 0.485], ["C", 0.5, 0.8333, 0.485], ["C", 0.5, 0.3333, 0.485], ["C", 0.6667, 0.6667, 0.485], ["C", 0.8333, 0.0, 0.485], ["C", 0.6667, 0.1667, 0.485], ["C", 0.8333, 0.5, 0.485], ["C", 0.0, 0.8333, 0.485], ["C", 0.0, 0.3333, 0.485], ["Si", 0.1667, 0.6667, 0.4429], ["Si", 0.3333, 0.0, 0.4429], ["Si", 0.1667, 0.1667, 0.4429], ["Si", 0.3333, 0.5, 0.4429], ["Si", 0.5, 0.8333, 0.4429], ["Si", 0.5, 0.3333, 0.4429], ["Si", 0.6667, 0.6667, 0.4429], ["Si", 0.8333, 0.0, 0.4429], ["Si", 0.6667, 0.1667, 0.4429], ["Si", 0.8333, 0.5, 0.4429], ["Si", 0.0, 0.8333, 0.4429], ["Si", 0.0, 0.3333, 0.4429], ["C", 1.0, 0.5, 0.429], ["C", 0.1667, 0.8333, 0.429], ["C", 0.0, 0.0, 0.429], ["C", 0.1667, 0.3333, 0.429], ["C", 0.3333, 0.6667, 0.429], ["C", 0.3333, 0.1667, 0.429], ["C", 0.5, 0.5, 0.429], ["C", 0.6667, 0.8333, 0.429], ["C", 0.5, 1.0, 0.429], ["C", 0.6667, 0.3333, 0.429], ["C", 0.8333, 0.6667, 0.429], ["C", 0.8333, 0.1667, 0.429], ["Si", 1.0, 0.5, 0.3867], ["Si", 0.1667, 0.8333, 0.3867], ["Si", 0.0, 0.0, 0.3867], ["Si", 0.1667, 0.3333, 0.3867], ["Si", 0.3333, 0.6667, 0.3867], ["Si", 0.3333, 0.1667, 0.3867], ["Si", 0.5, 0.5, 0.3867], ["Si", 0.6667, 0.8333, 0.3867], ["Si", 0.5, 1.0, 0.3867], ["Si", 0.6667, 0.3333, 0.3867], ["Si", 0.8333, 0.6667, 0.3867], ["Si", 0.8333, 0.1667, 0.3867], ["C", 0.1667, 0.6667, 0.3726], ["C", 0.3333, 0.0, 0.3726], ["C", 0.1667, 0.1667, 0.3726], ["C", 0.3333, 0.5, 0.3726], ["C", 0.5, 0.8333, 0.3726], ["C", 0.5, 0.3333, 0.3726], ["C", 0.6667, 0.6667, 0.3726], ["C", 0.8333, 0.0, 0.3726], ["C", 0.6667, 0.1667, 0.3726], ["C", 0.8333, 0.5, 0.3726], ["C", 0.0, 0.8333, 0.3726], ["C", 0.0, 0.3333, 0.3726], ["H", 0.1667, 0.6667, 0.3488], ["H", 0.3333, 0.0, 0.3488], ["H", 0.1667, 0.1667, 0.3488], ["H", 0.3333, 0.5, 0.3488], ["H", 0.5, 0.8333, 0.3488], ["H", 0.5, 0.3333, 0.3488], ["H", 0.6667, 0.6667, 0.3488], ["H", 0.8333, 0.0, 0.3488], ["H", 0.6667, 0.1667, 0.3488], ["H", 0.8333, 0.5, 0.3488], ["H", 0.0, 0.8333, 0.3488], ["H", 0.0, 0.3333, 0.3488], ["Si", 0.0027, 0.5032, 0.9993], ["Si", 0.165, 0.8328, 0.9992], ["Si", 0.0063, 0.0056, 0.0003], ["Si", 0.1755, 0.3352, 0.0007], ["Si", 0.3368, 0.668, 0.0006], ["Si", 0.3368, 0.1635, 0.0002], ["Si", 0.5021, 0.5021, 0.0018], ["Si", 0.6717, 0.8337, 0.0012], ["Si", 0.5047, 0.9993, 1.0], ["Si", 0.6651, 0.3318, 0.9989], ["Si", 0.8349, 0.6697, 0.9991], ["Si", 0.8394, 0.1675, 0.9991], ["C", 0.1681, 0.6674, 0.0135], ["C", 0.3359, 0.9971, 0.0137], ["C", 0.1722, 0.1685, 0.0146], ["C", 0.3359, 0.5023, 0.0151], ["C", 0.5041, 0.8341, 0.0143], ["C", 0.502, 0.3335, 0.0141], ["C", 0.6703, 0.6671, 0.0147], ["C", 0.8372, 0.0023, 0.0142], ["C", 0.6708, 0.1679, 0.0128], ["C", 0.8344, 0.501, 0.0125], ["C", 0.0007, 0.8348, 0.0136], ["C", 0.0051, 0.3359, 0.0127], ["Si", 0.1667, 0.6666, 0.0559], ["Si", 0.3336, 0.9991, 0.0559], ["Si", 0.1676, 0.167, 0.0563], ["Si", 0.3333, 0.5003, 0.0566], ["Si", 0.5006, 0.8334, 0.0563], ["Si", 0.5003, 0.3331, 0.0561], ["Si", 0.6677, 0.6667, 0.0565], ["Si", 0.8339, 0.0005, 0.0561], ["Si", 0.6673, 0.1667, 0.0557], ["Si", 0.8333, 0.5003, 0.0556], ["Si", 0.9998, 0.8334, 0.0559], ["Si", 0.0009, 0.3338, 0.0557], ["C", 0.1667, 0.5, 0.0701], ["C", 0.3333, 0.8333, 0.0701], ["C", 0.1667, 1.0, 0.0701], ["C", 0.3333, 0.3333, 0.0701], ["C", 0.5, 0.6667, 0.0701], ["C", 0.5, 0.1667, 0.0701], ["C", 0.6667, 0.5, 0.0701], ["C", 0.8333, 0.8333, 0.0701], ["C", 0.6667, 1.0, 0.0701], ["C", 0.8333, 0.3333, 0.0701], ["C", 0.0, 0.6667, 0.0701], ["C", 0.0, 0.1667, 0.0701], ["Si", 0.1667, 0.5, 0.1124], ["Si", 0.3333, 0.8333, 0.1124], ["Si", 0.1667, 1.0, 0.1124], ["Si", 0.3333, 0.3333, 0.1124], ["Si", 0.5, 0.6667, 0.1124], ["Si", 0.5, 0.1667, 0.1124], ["Si", 0.6667, 0.5, 0.1124], ["Si", 0.8333, 0.8333, 0.1124], ["Si", 0.6667, 1.0, 0.1124], ["Si", 0.8333, 0.3333, 0.1124], ["Si", 0.0, 0.6667, 0.1124], ["Si", 0.0, 0.1667, 0.1124], ["C", 0.1667, 0.6667, 0.1264], ["C", 0.3333, 0.0, 0.1264], ["C", 0.1667, 0.1667, 0.1264], ["C", 0.3333, 0.5, 0.1264], ["C", 0.5, 0.8333, 0.1264], ["C", 0.5, 0.3333, 0.1264], ["C", 0.6667, 0.6667, 0.1264], ["C", 0.8333, 0.0, 0.1264], ["C", 0.6667, 0.1667, 0.1264], ["C", 0.8333, 0.5, 0.1264], ["C", 0.0, 0.8333, 0.1264], ["C", 0.0, 0.3333, 0.1264], ["Si", 0.1667, 0.6667, 0.1685], ["Si", 0.3333, 0.0, 0.1685], ["Si", 0.1667, 0.1667, 0.1685], ["Si", 0.3333, 0.5, 0.1685], ["Si", 0.5, 0.8333, 0.1685], ["Si", 0.5, 0.3333, 0.1685], ["Si", 0.6667, 0.6667, 0.1685], ["Si", 0.8333, 0.0, 0.1685], ["Si", 0.6667, 0.1667, 0.1685], ["Si", 0.8333, 0.5, 0.1685], ["Si", 0.0, 0.8333, 0.1685], ["Si", 0.0, 0.3333, 0.1685], ["C", 1.0, 0.5, 0.1825], ["C", 0.1667, 0.8333, 0.1825], ["C", 0.0, 0.0, 0.1825], ["C", 0.1667, 0.3333, 0.1825], ["C", 0.3333, 0.6667, 0.1825], ["C", 0.3333, 0.1667, 0.1825], ["C", 0.5, 0.5, 0.1825], ["C", 0.6667, 0.8333, 0.1825], ["C", 0.5, 1.0, 0.1825], ["C", 0.6667, 0.3333, 0.1825], ["C", 0.8333, 0.6667, 0.1825], ["C", 0.8333, 0.1667, 0.1825], ["Si", 1.0, 0.5, 0.2247], ["Si", 0.1667, 0.8333, 0.2247], ["Si", 0.0, 0.0, 0.2247], ["Si", 0.1667, 0.3333, 0.2247], ["Si", 0.3333, 0.6667, 0.2247], ["Si", 0.3333, 0.1667, 0.2247], ["Si", 0.5, 0.5, 0.2247], ["Si", 0.6667, 0.8333, 0.2247], ["Si", 0.5, 1.0, 0.2247], ["Si", 0.6667, 0.3333, 0.2247], ["Si", 0.8333, 0.6667, 0.2247], ["Si", 0.8333, 0.1667, 0.2247], ["C", 0.1667, 0.6667, 0.2388], ["C", 0.3333, 0.0, 0.2388], ["C", 0.1667, 0.1667, 0.2388], ["C", 0.3333, 0.5, 0.2388], ["C", 0.5, 0.8333, 0.2388], ["C", 0.5, 0.3333, 0.2388], ["C", 0.6667, 0.6667, 0.2388], ["C", 0.8333, 0.0, 0.2388], ["C", 0.6667, 0.1667, 0.2388], ["C", 0.8333, 0.5, 0.2388], ["C", 0.0, 0.8333, 0.2388], ["C", 0.0, 0.3333, 0.2388], ["H", 0.1667, 0.6667, 0.2627], ["H", 0.3333, 0.0, 0.2627], ["H", 0.1667, 0.1667, 0.2627], ["H", 0.3333, 0.5, 0.2627], ["H", 0.5, 0.8333, 0.2627], ["H", 0.5, 0.3333, 0.2627], ["H", 0.6667, 0.6667, 0.2627], ["H", 0.8333, 0.0, 0.2627], ["H", 0.6667, 0.1667, 0.2627], ["H", 0.8333, 0.5, 0.2627], ["H", 0.0, 0.8333, 0.2627], ["H", 0.0, 0.3333, 0.2627], ["O", 0.5246, 0.9186, 0.7545], ["O", 0.1559, 0.8251, 0.9629], ["O", 0.1756, 0.7868, 0.8664], ["O", 0.7219, 0.9228, 0.9116], ["Lu", 0.4842, 0.2407, 0.6761], ["Lu", 0.3257, 0.848, 0.9375], ["O", 0.8327, 0.6732, 0.9613], ["Lu", 0.6782, 0.1483, 0.7362], ["Lu", 0.7341, 0.7005, 0.8053], ["O", 0.8444, 0.8118, 0.7066], ["O", 0.8427, 0.3195, 0.9173], ["Lu", 0.6732, 0.6615, 0.676], ["O", 0.5222, 0.5036, 0.909], ["O", 0.8502, 0.2997, 0.7053], ["O", 0.9277, 0.5219, 0.7613], ["O", 0.8076, 0.159, 0.6473], ["O", 0.6148, 0.4545, 0.8163], ["O", 0.3402, 0.1467, 0.8497], ["Lu", 0.9459, 0.7122, 0.8622], ["O", 0.6649, 0.3362, 0.6462], ["Lu", 0.3327, 0.9602, 0.7371], ["O", 0.4948, 0.5078, 0.9656], ["O", 0.599, 0.2905, 0.7601], ["Lu", 0.0172, 0.3852, 0.739], ["O", 0.351, 0.8095, 0.704], ["O", 0.9341, 0.6903, 0.8134], ["O", 0.3435, 0.6579, 0.6489], ["O", 0.1079, 0.4384, 0.8863], ["O", 0.7296, 0.7227, 0.8545], ["Lu", 0.0405, 0.3606, 0.9361], ["O", 0.7639, 0.9389, 0.8091], ["Lu", 0.479, 0.0403, 0.8596], ["O", 0.1878, 0.5034, 0.7705], ["O", 0.8032, 0.5086, 0.8825], ["Lu", 0.5777, 0.5039, 0.8645], ["O", 0.0057, 0.5023, 0.6471], ["O", 0.8415, 0.234, 0.771], ["O", 0.7258, 0.9995, 0.7081], ["O", 0.3921, 0.023, 0.9054], ["O", 0.5238, 0.6519, 0.7142], ["Lu", 0.5427, 0.9212, 0.6774], ["Lu", 0.5609, 0.4572, 0.7408], ["Lu", 0.5283, 0.8779, 0.8026], ["O", 0.931, 0.1606, 0.8572], ["O", 0.661, 0.3291, 0.962], ["Lu", 0.9295, 0.1834, 0.8092], ["O", 0.9335, 0.3984, 0.8233], ["O", 0.3745, 0.3578, 0.7702], ["O", 0.1492, 0.9644, 0.7172], ["O", 0.5281, 0.685, 0.7805], ["O", 0.1678, 0.8293, 0.6477], ["O", 0.2045, 0.2105, 0.9026], ["Lu", 0.4195, 0.2098, 0.8019], ["O", 0.843, 0.6705, 0.6488], ["O", 0.1917, 0.3409, 0.9635], ["Lu", 0.7397, 0.9409, 0.8647], ["O", 0.1979, 0.5162, 0.7074], ["Lu", 0.1727, 0.2993, 0.8631], ["Lu", 0.9242, 0.1402, 0.6818], ["O", 0.3107, 0.1605, 0.6474], ["Lu", 0.6809, 0.0983, 0.9289], ["Lu", 0.5155, 0.679, 0.935], ["O", 0.4928, 0.4907, 0.6491], ["Lu", 0.7683, 0.3879, 0.7926], ["Lu", 0.1804, 0.6664, 0.6751], ["Lu", 0.1004, 0.6291, 0.7968], ["Lu", 0.3113, 0.4433, 0.6786], ["O", 0.5174, 0.8625, 0.8519], ["O", 0.544, 0.1003, 0.8132], ["Lu", 0.0319, 0.8723, 0.6762], ["O", 0.3743, 0.4985, 0.8505], ["O", 0.3874, 0.7314, 0.9073], ["Lu", 0.6944, 0.8249, 0.7386], ["O", 0.9976, 0.6566, 0.6985], ["O", 0.4896, 0.0243, 0.646], ["O", 0.9968, 0.502, 0.9616], ["O", 0.3451, 0.6757, 0.964], ["O", 0.5124, 0.9928, 0.9627], ["O", 0.6534, 0.8272, 0.6496], ["O", 0.013, 0.0182, 0.9643], ["Lu", 0.8089, 0.4893, 0.9349], ["O", 0.2769, 0.0636, 0.7713], ["Lu", 0.2158, 0.1813, 0.7404], ["Lu", 0.3594, 0.3213, 0.9382], ["Lu", 0.8756, 0.3373, 0.8703], ["Lu", 0.8723, 0.8712, 0.9362], ["Lu", 0.3325, 0.4889, 0.8011], ["O", 0.0447, 0.2051, 0.7248], ["Lu", 0.21, 0.0224, 0.8879], ["O", 0.7574, 0.669, 0.7584], ["O", 0.8525, 0.173, 0.9621], ["O", 0.1525, 0.2731, 0.8144], ["Lu", 0.2984, 0.667, 0.8653], ["O", 0.3697, 0.3156, 0.7079], ["O", 0.6814, 0.1322, 0.8783], ["Lu", 0.8339, 0.4525, 0.6777], ["O", 0.9834, 0.0073, 0.6496], ["O", 0.6799, 0.828, 0.9648], ["O", 0.1416, 0.3186, 0.6497], ["O", 0.6594, 0.4673, 0.6985], ["Lu", 0.9721, 0.7256, 0.74], ["O", 0.1902, 0.757, 0.7573], ["O", 0.9813, 0.8745, 0.8945], ["Lu", 0.3466, 0.674, 0.7406], ["O", 0.3425, 0.1596, 0.9643], ["O", 0.3062, 0.6885, 0.8156], ["O", 0.5074, 0.1006, 0.7058]]}, "definitions": "The barrier for holes is the channel's valence edge less the insulator's, and that for electrons is the insulator's conduction edge less the channel's. By our own rule, the glass's valence edge passes over one filled level for every 20 anions, which in oxides usually puts it 0.2 to 0.7 eV under the highest, and with nitrogen can put it further. Its conduction edge passes over up to as many empty levels that are spread over fewer than ten atoms.", "notes_on_the_results": {"caveats": ["Half or more of this design's stacks partly crystallised, so its mean barriers aren't those of a wholly amorphous insulator."]}, "run_times": ["r²SCAN and HSE06 on the channel's crystal (8 atoms): 8 s on 16 vCPUs (Intel Xeon).", "melt, quench and vibrations of the glass with PET-MAD, 6 runs (100 atoms): 776 to 1,995 s each on 4 vCPUs (AMD EPYC, Intel Xeon).", "r²SCAN relaxation of the glass in the DFT code, 6 runs (100 atoms): 135 to 831 s each on 16 vCPUs (AMD EPYC).", "levels of the glass in the DFT code, once with HSE06 and twice with dielectric-dependent PBE0, 6 runs (100 atoms): 531 to 915 s each on 16 vCPUs (AMD EPYC, Intel Xeon).", "melt and quench of the insulator on the channel with PET-MAD, 10 runs (275 atoms): 764 to 1,769 s each on 16 vCPUs (AMD EPYC, Intel Xeon).", "r²SCAN relaxation of the stack in the DFT code, 10 runs (371 atoms): 278 to 1,493 s each on 16 vCPUs (AMD EPYC, Intel Xeon)."]}